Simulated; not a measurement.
{"formula": "La8FeNi2", "space_group": "C2/m", "property": "orbital make-up of the electronic states", "method": {"name": "r²SCAN, with Löwdin's projections of the states", "program": "our DFT code", "known_error": "In our tests on 61 crystals, our DFT code and VASP agreed within 0.05 eV on a centre and 1 point on a share nine times in ten, but another choice of orbitals often changes a share by 10 to 60% of itself, and typically moves a centre by 0.1 eV, or by 0.3 for an early metal's d and 0.7 for a metal's p."}, "notes": ["Our DFT code projects the states on free atoms' orbitals, made orthogonal by Löwdin's method, and our own script averages over energy, so counts and shares are approximate.", "The remaining notes are on the crystal's structure and ground state.", "r²SCAN puts the magnetic metals Cr, Fe and Co too low in energy beside many of their compounds, so one that has been made can seem unstable, most of all where that element is among its competing phases.", "r²SCAN can give a metal moments that are too large, or that the real one lacks, and can choose the wrong order."], "caution": "Some of these results are doubtful; see the notes after them.", "structure": {"cell": {"a": 13.091, "b": 7.335, "c": 7.28, "beta": 89.87}, "sites": [["La", "4i", 0.2019, 0, 0.8868], ["La", "4i", 0.2857, 0, 0.4051], ["La", "8j", 0.0373, 0.2535, 0.2525], ["Fe", "2a", 0, 0, 0], ["Ni", "4i", 0.0989, 0, 0.5568]], "relaxed_in": "r²SCAN", "starting_structure": "a calculated one from the Alexandria database"}, "values": {"filled_shells": null, "shares_at_the_fermi_level_percent": null}, "ground_state": {"method": "r²SCAN", "program": "our DFT code", "energy_above_hull_meV_per_atom": 120, "magnetic_order": "antiferromagnetic"}, "notes_on_the_results": {"notes": ["A run for this analysis departs from the ground state's: a moment differs by 0.56 μB. So one of the two isn't converged, or they are in different states. For that reason its figures, which follow, don't count as the crystal's values. Filled states per atom, of the shells that this analysis covers, with their centre, and in brackets their mean energies around the 10% and the 90% mark: La 5d, 2.3 electrons at −1.28 eV (−2.61 to −0.19); La 4f, 0.1 electrons at −1.20 eV (−2.40 to −0.13); Fe 3d, 7.0 electrons at −1.47 eV (−2.12 to −0.81); Ni 3d, 8.8 electrons at −2.04 eV (−2.56 to −1.31). Energies are from the Fermi level, and states are counted down to −12 eV, or −17 for La 5d. A shell may have gaps between its marks, and a little weight in a distant band can pull either one far out. The d shell of La is wide enough to take in part of its neighbours' states, so its count can be too high. The f shell of La is empty in the free atom, so what is counted in it is mixed in from other states, and depends much on the projection.", "A run for this analysis departs from the ground state's: a moment differs by 0.56 μB. So one of the two isn't converged, or they are in different states. For that reason its figures, which follow, don't count as the crystal's values. States at the Fermi level, per eV and per atom of each element: La 5d 0.920, La 4f 0.093, Fe 3d 0.717 and Ni 3d 0.211. So the states there are 69% La 5d, 7% La 4f, 7% Fe 3d, 4% Ni 3d and 13% in other orbitals. The d shell of La is wide enough to take in part of its neighbours' states, so its share can be too high. The f shell of La is empty in the free atom, so its share depends much on the projection. All the states, of both spins, per eV and atom: 0.970 at the Fermi level. Below it they average 1.255 over 0.3 eV and 1.223 over 1.5 eV, and above it 1.076 and 1.384. Within 1.5 eV of the Fermi level, and averaged over about 0.1 eV, that density is highest (2.04) at the upper end of that range. It is lowest (0.95) at −0.95 eV.", "The remaining notes are on the crystal's structure and ground state.", "Against the structure on which the magnetic orders were first compared, the lowest one's relaxation strains the crystal by up to 2.6% and shifts atoms by up to 0.08 Å."]}, "run_times": {"this_property": ["Our DFT code, r²SCAN single point with density of states, 4 runs (22 atoms, 605-point k-mesh for the density of states, spin-polarised): from 11 min (108 k-points) to 61 min (324 k-points) on 16 vCPUs, summing to 2.0 h."]}}